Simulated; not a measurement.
{"formula": "RbMgPO4", "space_group": "Pna2_1", "property": "refractive index and optical absorption", "method": {"name": "r²SCAN by independent particles, moved to HSE06's gap, without excitons, local fields, phonons or spin–orbit coupling", "program": "dft", "known_error": "In our tests on 54 crystals with direct gaps over 1.2 eV, it missed the refractive index measured below the gap by 3% on average, while Abbe numbers were about a quarter too high, and absorption near the edge was often only half the measured."}, "notes": ["The onsets share the error of HSE06's gap. In our tests on 19 crystals other than halides to which it gave over 6 eV, HSE06 missed the measured gap, mostly an edge of absorption, by 0.65 eV on average, and was usually too narrow.", "The remaining notes are on the crystal's structure and ground state.", "The gap in r²SCAN is typically 20 to 30% too narrow, by our tests."], "values": {"refractive_index_at_long_wavelengths": 1.52, "electronic_permittivity": 2.3, "refractive_index_at_589_nm": 1.53, "refractive_index_at_589_nm_by_polarisation": {"along a": 1.53, "along b": 1.52, "along c": 1.52}, "birefringence_at_long_wavelengths": 0.003, "birefringence_at_589_nm": 0.003, "abbe_number": 78, "onset_of_direct_absorption_at_1_per_μm_eV": 7.77, "onset_above_band_gap_eV": 1.48, "onset_of_direct_absorption_at_10_per_μm_eV": 8.3, "direct_absorption_at_589_nm_per_μm": 0, "efficiency_of_an_ideal_solar_cell_0.5_μm_thick_by_direct_absorption_percent": 0.0}, "structure": {"cell": {"a": 8.83, "b": 9.331, "c": 5.402}, "sites": [["Rb", "4a", 0.0032, 0.2172, 0], ["Mg", "4a", 0.1858, 0.5805, 0.0164], ["P", "4a", 0.2031, 0.4156, 0.5168], ["O", "4a", 0.0299, 0.4172, 0.5106], ["O", "4a", 0.235, 0.9417, 0.7533], ["O", "4a", 0.2431, 0.77, 0.1168], ["O", "4a", 0.2383, 0.0348, 0.1903]], "relaxed_in": "r²SCAN", "starting_structure": "a calculated one from the Materials Project"}, "ground_state": {"method": "r²SCAN", "program": "dft", "energy_above_hull_meV_per_atom": 0, "magnetic_order": "none"}, "notes_on_the_results": {"notes": ["Every transition is moved up by 1.08 eV, which makes the least direct gap 6.29 eV, as in HSE06. That is also its band gap.", "The transition across r²SCAN's least direct gap, at Γ, is forbidden or nearly so: its Kane energy 2|p|²/m is under 0.01 eV. The first transition at that point whose mean Kane energy is 1 eV or more lies 1.60 eV higher.", "Direct absorption that is under 1 per μm, but can still matter in a thick piece, begins at the least direct gap of 6.29 eV.", "Some polarisation reaches 1 per μm at 7.71 eV, and at 7.90 eV all of them do, a spread of 0.19 eV. By axis, it is first reached at 7.71 eV along a, 7.90 eV along b and 7.71 eV along c.", "Up to 13 eV, the mean ε₂, smoothed by 0.1 eV, has a peak of 2.3 at 10.5 eV."]}, "run_times": {"this_property": ["HSE06 single point with band energies (28 atoms, 18 k-points, bands at 6 k-points): 27 s on 16 vCPUs (AMD EPYC).", "r²SCAN single point with independent-particle optics (28 atoms, 54 k-points, 188 bands, k·p interpolation between the k-points): 2.0 min on 4 vCPUs (AMD EPYC).", "r²SCAN single point with independent-particle optics (28 atoms, 54 k-points, 1 k-point for the optics, 56 empty bands): 63 s on 4 vCPUs (AMD EPYC).", "Together these used 20 vCPU-minutes."]}}